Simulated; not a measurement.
{"material": "amorphous P₀.₇Ga₀.₃O₁.₈₉N₀.₂₁ on 4H-SiC", "family": "amorphous insulators on GaN and silicon carbide", "design": {"channel": "4H-SiC", "host": "P", "guest": "Ga", "share": 0.3, "nitrogen": 0.1}, "what": "band alignment of amorphous P₀.₇Ga₀.₃O₁.₈₉N₀.₂₁ on 4H-SiC(0001)", "method": "The line-up is the mean of 10 stacks in r²SCAN, and the insulator's edges are the median of 6 vibrating cells in dielectric-dependent PBE0. All were quenched with the learned potential PET-MAD. The channel's edges are HSE06's, with spin–orbit coupling. The code is our DFT code, but for the channel's lattice and spin–orbit shift and the permittivity, which are VASP's. The interfaces are abrupt, with no interlayer. A stack has a gap if r²SCAN gives it over 0.3 eV at its one k-point. The others are averaged in, and the barriers are unsound if they are the majority. The optical permittivity is from r²SCAN in VASP.", "check_against_measurements": {"summary": "Barriers for holes were compared with 18 photoemission values from three groups, mostly of simple oxides on GaN. A change of insulator within one group's values was 0.63 eV off, against 1.03 eV for predicting no change, but among the metal oxides alone it was hardly better than predicting no change. Barriers for electrons failed the same check (1.6 eV off, no better than no change), and oxynitrides, the interface's own dipole and the other properties are unchecked.", "properties": {"barrier for holes": {"bar": "missed, with an error in a change of 0.63 eV, where 0.5 was allowed and predicting no change gives 1.03", "least_change_taken_as_resolved": "0.65 eV"}}, "failed": {"barrier for electrons": "an error in a change of 1.63 eV, against a bar of 0.50 and 1.60 for predicting no change"}}, "known_limit": "Against 12 measured cases on GaN and SiC, ten of this method's conduction edges were within about 0.8 eV, as often high as low. MgO's was about 3 eV too low, and that of an oxide of Al and Ti 1.5 eV too high. So a change in the barrier for electrons between insulators was no better than predicting none.", "caveats": ["By our own rule, a cell is partly crystallised if its cations' strongest Bragg peak is over half a perfect crystal's. Glassy ones have 0.15 to 0.4 of it, and some lie between.", "The hybrid's gaps of these glasses can miss those of real films by about 2 eV either way. Silica's is 9.9 eV against a measured 8.9 (Afanas'ev and Stesmans, 2000), and MgO's barriers on GaN are 2.3 eV for holes and 0.1 for electrons, against a measured 1.2 and 2.8 (Supardan and colleagues, 2019)."], "percent_of_stacks_with_a_gap": 80.0, "channel_gap_ev": 3.137, "values": {"electron_barrier_ev": 3.363, "hole_barrier_ev": 1.432, "insulator_gap_ev": 7.931, "density_g_cm3": 2.537, "optical_permittivity": 2.232}, "standard_errors_of_sampling": {"electron_barrier_ev": 0.215, "hole_barrier_ev": 0.23, "insulator_gap_ev": 0.264, "density_g_cm3": 0.074, "optical_permittivity": 0.053}, "partly_crystallised_but_counted_with_the_rest": {"stacks": "0 of 10", "cells_of_the_glass": "0 of 6"}, "definitions": "The barrier for holes is the channel's valence edge less the insulator's, and that for electrons is the insulator's conduction edge less the channel's. By our own rule, the glass's valence edge passes over one filled level for every 20 anions, which in oxides usually puts it 0.2 to 0.7 eV under the highest, and with nitrogen can put it further. Its conduction edge passes over up to as many empty levels that are spread over fewer than ten atoms.", "run_times": ["r²SCAN and HSE06 on the channel's crystal in our DFT code (8 atoms): 8 s on 16 vCPUs (Intel Xeon).", "melt, quench and vibrations of the glass with PET-MAD, 6 runs (115 atoms): 1,122 to 2,436 s each on 4 vCPUs (AMD EPYC, Intel Xeon).", "r²SCAN relaxation of the glass in our DFT code, 6 runs (115 atoms): 440 to 986 s each on 16 vCPUs (Intel Xeon).", "levels of the glass in our DFT code, once with HSE06 and twice with dielectric-dependent PBE0, 6 runs (115 atoms): 444 to 763 s each on 16 vCPUs (Intel Xeon).", "melt and quench of the insulator on the channel with PET-MAD, 10 runs (285 atoms): 775 to 1,311 s each on 16 vCPUs (AMD EPYC, Intel Xeon).", "r²SCAN relaxation of the stack in our DFT code, 10 runs (381 atoms): 299 to 1,140 s each on 16 vCPUs (Intel Xeon)."]}